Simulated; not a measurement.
{"material": "amorphous Ba₀.₆In₀.₄O₁.₂ on 4H-SiC", "family": "amorphous insulators on GaN and silicon carbide", "design": {"channel": "4H-SiC", "host": "Ba", "guest": "In", "share": 0.4, "nitrogen": 0}, "what": "one periodic stack of amorphous Ba₀.₆In₀.₄O₁.₂ and 4H-SiC(0001), with two interfaces", "formula": "Ba24In16C120H24O60Si120", "method": "Quenched from the melt with the learned potential PET-MAD, and partly relaxed in r²SCAN with the channel's inner planes held. The barriers use this stack's line-up, HSE06 edges for the channel, and dielectric-dependent PBE0 edges for the vibrating glass. The channel is two mirrored halves, whose backs are capped with hydrogen and face each other across a gap.", "check_against_measurements": {"summary": "Barriers for holes were compared with 18 photoemission values from three groups, mostly of simple oxides on GaN. A change of insulator within one group's values was 0.63 eV off, against 1.03 eV for predicting no change, but among the metal oxides alone it was hardly better than predicting no change. Barriers for electrons failed the same check (1.6 eV off, no better than no change), and oxynitrides, the interface's own dipole and the other properties are unchecked.", "properties": {"barrier for holes": {"bar": "missed, with an error in a change of 0.63 eV, where 0.5 was allowed and predicting no change gives 1.03", "least_change_taken_as_resolved": "0.65 eV"}}, "failed": {"barrier for electrons": "an error in a change of 1.63 eV, against a bar of 0.50 and 1.60 for predicting no change"}}, "known_limit": "Against 12 measured cases on GaN and SiC, ten of this method's conduction edges were within about 0.8 eV, as often high as low. MgO's was about 3 eV too low, and that of an oxide of Al and Ti 1.5 eV too high. So a change in the barrier for electrons between insulators was no better than predicting none.", "caveats": ["By our own rule, a cell is partly crystallised if its cations' strongest Bragg peak is over half a perfect crystal's. Glassy ones have 0.15 to 0.4 of it, and some lie between.", "The hybrid's gaps of these glasses can miss those of real films by about 2 eV either way. Silica's is 9.9 eV against a measured 8.9 (Afanas'ev and Stesmans, 2000), and MgO's barriers on GaN are 2.3 eV for holes and 0.1 for electrons, against a measured 1.2 and 2.8 (Supardan and colleagues, 2019)."], "quench_ps": 13.8, "partly_crystallised": false, "strongest_bragg_peak_of_the_cations": 0.462, "barriers_ev": {"electrons": -1.381, "holes": 1.953}, "r2scan_gap_at_one_k_point_ev": 0.647, "largest_force_left_ev_angstrom": 0.25, "structure_from_learned_potential": {"lattice_angstrom": [[9.228, 5.328, 0.0], [-9.228, 5.328, 0.0], [0.0, 0.0, 48.872]], "sites_fractional": [["Si", 0.9993, 0.5034, 0.563], ["Si", 0.166, 0.8351, 0.5622], ["Si", 0.0038, 0.0045, 0.5612], ["Si", 0.1671, 0.3347, 0.5479], ["Si", 0.3252, 0.6615, 0.5621], ["Si", 0.3347, 0.1788, 0.5613], ["Si", 0.5014, 0.5025, 0.5616], ["Si", 0.6617, 0.8321, 0.5623], ["Si", 0.4996, 0.0025, 0.5638], ["Si", 0.6649, 0.335, 0.5615], ["Si", 0.8335, 0.6713, 0.5623], ["Si", 0.8362, 0.1637, 0.5627], ["C", 0.1635, 0.6671, 0.5483], ["C", 0.3332, 0.0056, 0.5496], ["C", 0.1663, 0.1673, 0.5456], ["C", 0.3355, 0.5017, 0.5469], ["C", 0.4944, 0.8321, 0.5492], ["C", 0.5021, 0.3378, 0.5474], ["C", 0.6666, 0.6684, 0.5483], ["C", 0.8328, 0.9988, 0.5485], ["C", 0.6693, 0.1679, 0.5495], ["C", 0.8336, 0.5025, 0.549], ["C", 0.0003, 0.8356, 0.5485], ["C", 0.9992, 0.3358, 0.5482], ["Si", 0.166, 0.6676, 0.5099], ["Si", 0.3338, 0.0009, 0.5104], ["Si", 0.1666, 0.1648, 0.5076], ["Si", 0.336, 0.5023, 0.5081], ["Si", 0.4987, 0.8337, 0.5103], ["Si", 0.5011, 0.3342, 0.5094], ["Si", 0.6673, 0.667, 0.5099], ["Si", 0.8322, 0.9989, 0.51], ["Si", 0.6665, 0.1659, 0.5104], ["Si", 0.8335, 0.5012, 0.5101], ["Si", 0.9994, 0.8331, 0.5099], ["Si", 0.9975, 0.3338, 0.5085], ["C", 0.1667, 0.5, 0.4964], ["C", 0.3333, 0.8333, 0.4964], ["C", 0.1667, 1.0, 0.4964], ["C", 0.3333, 0.3333, 0.4964], ["C", 0.5, 0.6667, 0.4964], ["C", 0.5, 0.1667, 0.4964], ["C", 0.6667, 0.5, 0.4964], ["C", 0.8333, 0.8333, 0.4964], ["C", 0.6667, 1.0, 0.4964], ["C", 0.8333, 0.3333, 0.4964], ["C", 0.0, 0.6667, 0.4964], ["C", 0.0, 0.1667, 0.4964], ["Si", 0.1667, 0.5, 0.4577], ["Si", 0.3333, 0.8333, 0.4577], ["Si", 0.1667, 1.0, 0.4577], ["Si", 0.3333, 0.3333, 0.4577], ["Si", 0.5, 0.6667, 0.4577], ["Si", 0.5, 0.1667, 0.4577], ["Si", 0.6667, 0.5, 0.4577], ["Si", 0.8333, 0.8333, 0.4577], ["Si", 0.6667, 1.0, 0.4577], ["Si", 0.8333, 0.3333, 0.4577], ["Si", 0.0, 0.6667, 0.4577], ["Si", 0.0, 0.1667, 0.4577], ["C", 0.1667, 0.6667, 0.4448], ["C", 0.3333, 0.0, 0.4448], ["C", 0.1667, 0.1667, 0.4448], ["C", 0.3333, 0.5, 0.4448], ["C", 0.5, 0.8333, 0.4448], ["C", 0.5, 0.3333, 0.4448], ["C", 0.6667, 0.6667, 0.4448], ["C", 0.8333, 0.0, 0.4448], ["C", 0.6667, 0.1667, 0.4448], ["C", 0.8333, 0.5, 0.4448], ["C", 0.0, 0.8333, 0.4448], ["C", 0.0, 0.3333, 0.4448], ["Si", 0.1667, 0.6667, 0.4062], ["Si", 0.3333, 0.0, 0.4062], ["Si", 0.1667, 0.1667, 0.4062], ["Si", 0.3333, 0.5, 0.4062], ["Si", 0.5, 0.8333, 0.4062], ["Si", 0.5, 0.3333, 0.4062], ["Si", 0.6667, 0.6667, 0.4062], ["Si", 0.8333, 0.0, 0.4062], ["Si", 0.6667, 0.1667, 0.4062], ["Si", 0.8333, 0.5, 0.4062], ["Si", 0.0, 0.8333, 0.4062], ["Si", 0.0, 0.3333, 0.4062], ["C", 1.0, 0.5, 0.3934], ["C", 0.1667, 0.8333, 0.3934], ["C", 0.0, 0.0, 0.3934], ["C", 0.1667, 0.3333, 0.3934], ["C", 0.3333, 0.6667, 0.3934], ["C", 0.3333, 0.1667, 0.3934], ["C", 0.5, 0.5, 0.3934], ["C", 0.6667, 0.8333, 0.3934], ["C", 0.5, 1.0, 0.3934], ["C", 0.6667, 0.3333, 0.3934], ["C", 0.8333, 0.6667, 0.3934], ["C", 0.8333, 0.1667, 0.3934], ["Si", 1.0, 0.5, 0.3547], ["Si", 0.1667, 0.8333, 0.3547], ["Si", 0.0, 0.0, 0.3547], ["Si", 0.1667, 0.3333, 0.3547], ["Si", 0.3333, 0.6667, 0.3547], ["Si", 0.3333, 0.1667, 0.3547], ["Si", 0.5, 0.5, 0.3547], ["Si", 0.6667, 0.8333, 0.3547], ["Si", 0.5, 1.0, 0.3547], ["Si", 0.6667, 0.3333, 0.3547], ["Si", 0.8333, 0.6667, 0.3547], ["Si", 0.8333, 0.1667, 0.3547], ["C", 0.1667, 0.6667, 0.3417], ["C", 0.3333, 0.0, 0.3417], ["C", 0.1667, 0.1667, 0.3417], ["C", 0.3333, 0.5, 0.3417], ["C", 0.5, 0.8333, 0.3417], ["C", 0.5, 0.3333, 0.3417], ["C", 0.6667, 0.6667, 0.3417], ["C", 0.8333, 0.0, 0.3417], ["C", 0.6667, 0.1667, 0.3417], ["C", 0.8333, 0.5, 0.3417], ["C", 0.0, 0.8333, 0.3417], ["C", 0.0, 0.3333, 0.3417], ["H", 0.1667, 0.6667, 0.3199], ["H", 0.3333, 0.0, 0.3199], ["H", 0.1667, 0.1667, 0.3199], ["H", 0.3333, 0.5, 0.3199], ["H", 0.5, 0.8333, 0.3199], ["H", 0.5, 0.3333, 0.3199], ["H", 0.6667, 0.6667, 0.3199], ["H", 0.8333, 0.0, 0.3199], ["H", 0.6667, 0.1667, 0.3199], ["H", 0.8333, 0.5, 0.3199], ["H", 0.0, 0.8333, 0.3199], ["H", 0.0, 0.3333, 0.3199], ["Si", 0.0028, 0.5022, 0.9982], ["Si", 0.1726, 0.8389, 0.9982], ["Si", 0.9995, 0.9997, 0.9979], ["Si", 0.1673, 0.333, 0.0099], ["Si", 0.3274, 0.6632, 0.999], ["Si", 0.3337, 0.1702, 0.9983], ["Si", 0.5023, 0.503, 0.9981], ["Si", 0.6649, 0.8337, 0.9975], ["Si", 0.5009, 0.0115, 0.9996], ["Si", 0.6679, 0.3358, 0.01], ["Si", 0.8307, 0.6676, 0.9971], ["Si", 0.8373, 0.166, 0.999], ["C", 0.165, 0.6676, 0.0126], ["C", 0.334, 0.0061, 0.013], ["C", 0.1667, 0.1654, 0.0134], ["C", 0.336, 0.5008, 0.0136], ["C", 0.4973, 0.8362, 0.011], ["C", 0.5, 0.3357, 0.013], ["C", 0.6659, 0.6678, 0.0119], ["C", 0.8328, 0.9995, 0.0122], ["C", 0.6726, 0.1698, 0.014], ["C", 0.8363, 0.5034, 0.0126], ["C", 0.0001, 0.833, 0.0112], ["C", 0.0004, 0.3352, 0.0131], ["Si", 0.1666, 0.6676, 0.0509], ["Si", 0.3328, 0.0003, 0.0511], ["Si", 0.1661, 0.1643, 0.0522], ["Si", 0.3353, 0.5019, 0.0524], ["Si", 0.4991, 0.8339, 0.0503], ["Si", 0.499, 0.3337, 0.0522], ["Si", 0.6672, 0.6678, 0.0505], ["Si", 0.8328, 0.9988, 0.0507], ["Si", 0.6674, 0.1653, 0.0525], ["Si", 0.8355, 0.5028, 0.052], ["Si", 0.9994, 0.8331, 0.0502], ["Si", 0.9992, 0.3337, 0.0523], ["C", 0.1667, 0.5, 0.0643], ["C", 0.3333, 0.8333, 0.0643], ["C", 0.1667, 1.0, 0.0643], ["C", 0.3333, 0.3333, 0.0643], ["C", 0.5, 0.6667, 0.0643], ["C", 0.5, 0.1667, 0.0643], ["C", 0.6667, 0.5, 0.0643], ["C", 0.8333, 0.8333, 0.0643], ["C", 0.6667, 1.0, 0.0643], ["C", 0.8333, 0.3333, 0.0643], ["C", 0.0, 0.6667, 0.0643], ["C", 0.0, 0.1667, 0.0643], ["Si", 0.1667, 0.5, 0.103], ["Si", 0.3333, 0.8333, 0.103], ["Si", 0.1667, 1.0, 0.103], ["Si", 0.3333, 0.3333, 0.103], ["Si", 0.5, 0.6667, 0.103], ["Si", 0.5, 0.1667, 0.103], ["Si", 0.6667, 0.5, 0.103], ["Si", 0.8333, 0.8333, 0.103], ["Si", 0.6667, 1.0, 0.103], ["Si", 0.8333, 0.3333, 0.103], ["Si", 0.0, 0.6667, 0.103], ["Si", 0.0, 0.1667, 0.103], ["C", 0.1667, 0.6667, 0.1159], ["C", 0.3333, 0.0, 0.1159], ["C", 0.1667, 0.1667, 0.1159], ["C", 0.3333, 0.5, 0.1159], ["C", 0.5, 0.8333, 0.1159], ["C", 0.5, 0.3333, 0.1159], ["C", 0.6667, 0.6667, 0.1159], ["C", 0.8333, 0.0, 0.1159], ["C", 0.6667, 0.1667, 0.1159], ["C", 0.8333, 0.5, 0.1159], ["C", 0.0, 0.8333, 0.1159], ["C", 0.0, 0.3333, 0.1159], ["Si", 0.1667, 0.6667, 0.1546], ["Si", 0.3333, 0.0, 0.1546], ["Si", 0.1667, 0.1667, 0.1546], ["Si", 0.3333, 0.5, 0.1546], ["Si", 0.5, 0.8333, 0.1546], ["Si", 0.5, 0.3333, 0.1546], ["Si", 0.6667, 0.6667, 0.1546], ["Si", 0.8333, 0.0, 0.1546], ["Si", 0.6667, 0.1667, 0.1546], ["Si", 0.8333, 0.5, 0.1546], ["Si", 0.0, 0.8333, 0.1546], ["Si", 0.0, 0.3333, 0.1546], ["C", 1.0, 0.5, 0.1673], ["C", 0.1667, 0.8333, 0.1673], ["C", 0.0, 0.0, 0.1673], ["C", 0.1667, 0.3333, 0.1673], ["C", 0.3333, 0.6667, 0.1673], ["C", 0.3333, 0.1667, 0.1673], ["C", 0.5, 0.5, 0.1673], ["C", 0.6667, 0.8333, 0.1673], ["C", 0.5, 1.0, 0.1673], ["C", 0.6667, 0.3333, 0.1673], ["C", 0.8333, 0.6667, 0.1673], ["C", 0.8333, 0.1667, 0.1673], ["Si", 1.0, 0.5, 0.2061], ["Si", 0.1667, 0.8333, 0.2061], ["Si", 0.0, 0.0, 0.2061], ["Si", 0.1667, 0.3333, 0.2061], ["Si", 0.3333, 0.6667, 0.2061], ["Si", 0.3333, 0.1667, 0.2061], ["Si", 0.5, 0.5, 0.2061], ["Si", 0.6667, 0.8333, 0.2061], ["Si", 0.5, 1.0, 0.2061], ["Si", 0.6667, 0.3333, 0.2061], ["Si", 0.8333, 0.6667, 0.2061], ["Si", 0.8333, 0.1667, 0.2061], ["C", 0.1667, 0.6667, 0.219], ["C", 0.3333, 0.0, 0.219], ["C", 0.1667, 0.1667, 0.219], ["C", 0.3333, 0.5, 0.219], ["C", 0.5, 0.8333, 0.219], ["C", 0.5, 0.3333, 0.219], ["C", 0.6667, 0.6667, 0.219], ["C", 0.8333, 0.0, 0.219], ["C", 0.6667, 0.1667, 0.219], ["C", 0.8333, 0.5, 0.219], ["C", 0.0, 0.8333, 0.219], ["C", 0.0, 0.3333, 0.219], ["H", 0.1667, 0.6667, 0.2409], ["H", 0.3333, 0.0, 0.2409], ["H", 0.1667, 0.1667, 0.2409], ["H", 0.3333, 0.5, 0.2409], ["H", 0.5, 0.8333, 0.2409], ["H", 0.5, 0.3333, 0.2409], ["H", 0.6667, 0.6667, 0.2409], ["H", 0.8333, 0.0, 0.2409], ["H", 0.6667, 0.1667, 0.2409], ["H", 0.8333, 0.5, 0.2409], ["H", 0.0, 0.8333, 0.2409], ["H", 0.0, 0.3333, 0.2409], ["Ba", 0.7677, 0.6603, 0.6825], ["O", 0.1967, 0.8494, 0.9657], ["Ba", 0.3711, 0.4384, 0.8533], ["O", 0.711, 0.287, 0.8427], ["O", 0.1636, 0.8287, 0.5955], ["O", 0.7237, 0.1241, 0.7171], ["Ba", 0.8156, 0.9588, 0.75], ["O", 0.2644, 0.8109, 0.8962], ["O", 0.3752, 0.4311, 0.7311], ["O", 0.5584, 0.0491, 0.6623], ["O", 0.6286, 0.1455, 0.903], ["O", 0.0467, 0.8675, 0.7153], ["O", 0.9461, 0.964, 0.8326], ["O", 0.8196, 0.6455, 0.9645], ["O", 0.3395, 0.5297, 0.9021], ["Ba", 0.5241, 0.2049, 0.7023], ["In", 0.225, 0.2326, 0.7442], ["O", 0.3427, 0.9007, 0.7158], ["O", 0.5962, 0.6922, 0.8303], ["O", 0.6542, 0.3371, 0.5948], ["In", 0.9076, 0.4875, 0.7359], ["O", 0.4871, 0.4924, 0.9657], ["O", 0.0361, 0.0341, 0.5933], ["O", 0.0134, 0.0168, 0.9656], ["O", 0.8325, 0.5322, 0.6444], ["In", 0.6068, 0.937, 0.6906], ["O", 0.1986, 0.7381, 0.6517], ["Ba", 0.7164, 0.3052, 0.9454], ["O", 0.2534, 0.1526, 0.8368], ["O", 0.7263, 0.4838, 0.7222], ["Ba", 0.9513, 0.2866, 0.8016], ["O", 0.9958, 0.4922, 0.5964], ["In", 0.2033, 0.9088, 0.7458], ["O", 0.5384, 0.4467, 0.6557], ["O", 0.6628, 0.8317, 0.9646], ["O", 0.4659, 0.3393, 0.8931], ["Ba", 0.448, 0.7919, 0.6291], ["In", 0.6335, 0.3144, 0.8798], ["In", 0.6499, 0.5002, 0.6187], ["O", 0.5349, 0.7386, 0.7663], ["O", 0.8366, 0.7509, 0.7827], ["In", 0.1217, 0.0467, 0.803], ["O", 0.6544, 0.8296, 0.5951], ["O", 0.2719, 0.1065, 0.6816], ["O", 0.5011, 0.0082, 0.5968], ["O", 0.9473, 0.6655, 0.8315], ["O", 0.7287, 0.0498, 0.7937], ["O", 0.3426, 0.1357, 0.7572], ["Ba", 0.3181, 0.6511, 0.7321], ["O", 0.493, 0.7149, 0.689], ["O", 0.8663, 0.1726, 0.5954], ["Ba", 0.9848, 0.4835, 0.864], ["O", 0.3086, 0.6295, 0.967], ["In", 0.559, 0.8323, 0.8035], ["Ba", 0.7612, 0.2566, 0.6309], ["O", 0.1662, 0.8888, 0.7906], ["Ba", 0.8485, 0.0092, 0.9303], ["Ba", 0.3197, 0.0519, 0.6271], ["O", 0.2531, 0.6184, 0.8469], ["Ba", 0.2279, 0.3847, 0.9425], ["In", 0.0471, 0.0324, 0.6847], ["Ba", 0.4516, 0.8493, 0.9383], ["Ba", 0.0247, 0.6827, 0.9313], ["Ba", 0.161, 0.3365, 0.6099], ["O", 0.0471, 0.1508, 0.7197], ["Ba", 0.333, 0.428, 0.6792], ["O", 0.9894, 0.4869, 0.9657], ["O", 0.3244, 0.2134, 0.5928], ["Ba", 0.7067, 0.0435, 0.8609], ["O", 0.0355, 0.427, 0.7161], ["O", 0.0077, 0.2589, 0.8542], ["In", 0.0208, 0.6693, 0.6231], ["O", 0.095, 0.6732, 0.7537], ["O", 0.299, 0.6197, 0.5939], ["O", 0.0209, 0.8676, 0.6566], ["In", 0.1898, 0.8617, 0.6829], ["O", 0.5197, 0.0572, 0.9679], ["In", 0.9769, 0.6656, 0.7883], ["Ba", 0.5976, 0.5297, 0.7621], ["In", 0.0752, 0.1141, 0.8628], ["Ba", 0.2333, 0.8639, 0.8444], ["In", 0.9263, 0.2246, 0.6972], ["Ba", 0.5634, 0.167, 0.7986], ["O", 0.835, 0.6755, 0.5962], ["O", 0.8157, 0.9551, 0.6865], ["O", 0.3332, 0.1948, 0.9663], ["In", 0.3835, 0.7161, 0.8803], ["O", 0.0836, 0.1752, 0.778], ["O", 0.8413, 0.439, 0.7782], ["Ba", 0.3075, 0.0778, 0.9219], ["O", 0.5968, 0.8248, 0.8952], ["O", 0.0394, 0.23, 0.6613], ["O", 0.8435, 0.1781, 0.9664], ["O", 0.8044, 0.4906, 0.9015], ["Ba", 0.6161, 0.5989, 0.9214], ["O", 0.0816, 0.0689, 0.9022], ["Ba", 0.8547, 0.9398, 0.6271], ["O", 0.4819, 0.9356, 0.8285], ["O", 0.4933, 0.5085, 0.5946], ["In", 0.8065, 0.7463, 0.8255]]}, "structure_after_r2scan": {"lattice_angstrom": [[9.228, 5.328, 0.0], [-9.228, 5.328, 0.0], [0.0, 0.0, 48.872]], "sites_fractional": [["Si", 0.9987, 0.4998, 0.5621], ["Si", 0.1646, 0.8311, 0.5619], ["Si", 0.0024, 0.0016, 0.5608], ["Si", 0.1673, 0.3336, 0.5486], ["Si", 0.3244, 0.6584, 0.5612], ["Si", 0.3344, 0.1761, 0.5611], ["Si", 0.5018, 0.501, 0.5613], ["Si", 0.6635, 0.8311, 0.5616], ["Si", 0.4993, 0.9989, 0.5635], ["Si", 0.6643, 0.3306, 0.5606], ["Si", 0.8326, 0.6674, 0.5618], ["Si", 0.8365, 0.1618, 0.5619], ["C", 0.1632, 0.6652, 0.548], ["C", 0.3326, 0.0028, 0.5499], ["C", 0.166, 0.166, 0.5459], ["C", 0.3359, 0.4998, 0.5466], ["C", 0.4948, 0.8299, 0.5491], ["C", 0.5015, 0.3355, 0.5474], ["C", 0.6667, 0.6666, 0.5482], ["C", 0.8329, 0.9971, 0.5481], ["C", 0.6685, 0.1644, 0.5492], ["C", 0.8326, 0.4995, 0.5487], ["C", 0.9997, 0.833, 0.5485], ["C", 0.9989, 0.3335, 0.5476], ["Si", 0.1658, 0.6672, 0.5097], ["Si", 0.3338, 0.0005, 0.5105], ["Si", 0.1665, 0.1649, 0.5077], ["Si", 0.3358, 0.5015, 0.5079], ["Si", 0.4986, 0.8332, 0.5103], ["Si", 0.5009, 0.3339, 0.5093], ["Si", 0.6672, 0.6665, 0.5097], ["Si", 0.8323, 0.9985, 0.5097], ["Si", 0.6664, 0.1651, 0.5102], ["Si", 0.8334, 0.5007, 0.5099], ["Si", 0.9991, 0.8326, 0.5098], ["Si", 0.998, 0.3334, 0.5083], ["C", 0.1667, 0.5, 0.4964], ["C", 0.3333, 0.8333, 0.4964], ["C", 0.1667, 1.0, 0.4964], ["C", 0.3333, 0.3333, 0.4964], ["C", 0.5, 0.6667, 0.4964], ["C", 0.5, 0.1667, 0.4964], ["C", 0.6667, 0.5, 0.4964], ["C", 0.8333, 0.8333, 0.4964], ["C", 0.6667, 1.0, 0.4964], ["C", 0.8333, 0.3333, 0.4964], ["C", 0.0, 0.6667, 0.4964], ["C", 0.0, 0.1667, 0.4964], ["Si", 0.1667, 0.5, 0.4577], ["Si", 0.3333, 0.8333, 0.4577], ["Si", 0.1667, 1.0, 0.4577], ["Si", 0.3333, 0.3333, 0.4577], ["Si", 0.5, 0.6667, 0.4577], ["Si", 0.5, 0.1667, 0.4577], ["Si", 0.6667, 0.5, 0.4577], ["Si", 0.8333, 0.8333, 0.4577], ["Si", 0.6667, 1.0, 0.4577], ["Si", 0.8333, 0.3333, 0.4577], ["Si", 0.0, 0.6667, 0.4577], ["Si", 0.0, 0.1667, 0.4577], ["C", 0.1667, 0.6667, 0.4448], ["C", 0.3333, 0.0, 0.4448], ["C", 0.1667, 0.1667, 0.4448], ["C", 0.3333, 0.5, 0.4448], ["C", 0.5, 0.8333, 0.4448], ["C", 0.5, 0.3333, 0.4448], ["C", 0.6667, 0.6667, 0.4448], ["C", 0.8333, 0.0, 0.4448], ["C", 0.6667, 0.1667, 0.4448], ["C", 0.8333, 0.5, 0.4448], ["C", 0.0, 0.8333, 0.4448], ["C", 0.0, 0.3333, 0.4448], ["Si", 0.1667, 0.6667, 0.4062], ["Si", 0.3333, 0.0, 0.4062], ["Si", 0.1667, 0.1667, 0.4062], ["Si", 0.3333, 0.5, 0.4062], ["Si", 0.5, 0.8333, 0.4062], ["Si", 0.5, 0.3333, 0.4062], ["Si", 0.6667, 0.6667, 0.4062], ["Si", 0.8333, 0.0, 0.4062], ["Si", 0.6667, 0.1667, 0.4062], ["Si", 0.8333, 0.5, 0.4062], ["Si", 0.0, 0.8333, 0.4062], ["Si", 0.0, 0.3333, 0.4062], ["C", 1.0, 0.5, 0.3934], ["C", 0.1667, 0.8333, 0.3934], ["C", 0.0, 0.0, 0.3934], ["C", 0.1667, 0.3333, 0.3934], ["C", 0.3333, 0.6667, 0.3934], ["C", 0.3333, 0.1667, 0.3934], ["C", 0.5, 0.5, 0.3934], ["C", 0.6667, 0.8333, 0.3934], ["C", 0.5, 1.0, 0.3934], ["C", 0.6667, 0.3333, 0.3934], ["C", 0.8333, 0.6667, 0.3934], ["C", 0.8333, 0.1667, 0.3934], ["Si", 1.0, 0.5, 0.3547], ["Si", 0.1667, 0.8333, 0.3547], ["Si", 0.0, 0.0, 0.3547], ["Si", 0.1667, 0.3333, 0.3547], ["Si", 0.3333, 0.6667, 0.3547], ["Si", 0.3333, 0.1667, 0.3547], ["Si", 0.5, 0.5, 0.3547], ["Si", 0.6667, 0.8333, 0.3547], ["Si", 0.5, 1.0, 0.3547], ["Si", 0.6667, 0.3333, 0.3547], ["Si", 0.8333, 0.6667, 0.3547], ["Si", 0.8333, 0.1667, 0.3547], ["C", 0.1667, 0.6667, 0.3417], ["C", 0.3333, 0.0, 0.3417], ["C", 0.1667, 0.1667, 0.3417], ["C", 0.3333, 0.5, 0.3417], ["C", 0.5, 0.8333, 0.3417], ["C", 0.5, 0.3333, 0.3417], ["C", 0.6667, 0.6667, 0.3417], ["C", 0.8333, 0.0, 0.3417], ["C", 0.6667, 0.1667, 0.3417], ["C", 0.8333, 0.5, 0.3417], ["C", 0.0, 0.8333, 0.3417], ["C", 0.0, 0.3333, 0.3417], ["H", 0.1667, 0.6667, 0.3199], ["H", 0.3333, 0.0, 0.3199], ["H", 0.1667, 0.1667, 0.3199], ["H", 0.3333, 0.5, 0.3199], ["H", 0.5, 0.8333, 0.3199], ["H", 0.5, 0.3333, 0.3199], ["H", 0.6667, 0.6667, 0.3199], ["H", 0.8333, 0.0, 0.3199], ["H", 0.6667, 0.1667, 0.3199], ["H", 0.8333, 0.5, 0.3199], ["H", 0.0, 0.8333, 0.3199], ["H", 0.0, 0.3333, 0.3199], ["Si", 0.0024, 0.5009, 0.9983], ["Si", 0.1704, 0.8367, 0.9979], ["Si", 0.0019, 0.0012, 0.9981], ["Si", 0.1669, 0.3326, 0.0103], ["Si", 0.3279, 0.6641, 0.9989], ["Si", 0.3342, 0.1709, 0.9993], ["Si", 0.5019, 0.5027, 0.9987], ["Si", 0.6653, 0.8328, 0.9977], ["Si", 0.4989, 0.0082, 0.999], ["Si", 0.6678, 0.3355, 0.0092], ["Si", 0.8302, 0.6662, 0.9969], ["Si", 0.8386, 0.1645, 0.9991], ["C", 0.165, 0.6673, 0.0123], ["C", 0.3329, 0.0041, 0.0127], ["C", 0.1668, 0.1656, 0.0139], ["C", 0.3352, 0.5011, 0.0135], ["C", 0.498, 0.8356, 0.0109], ["C", 0.5006, 0.336, 0.0133], ["C", 0.6665, 0.6676, 0.0119], ["C", 0.8335, 0.9983, 0.0121], ["C", 0.6713, 0.1685, 0.0131], ["C", 0.8361, 0.5028, 0.0124], ["C", 0.9997, 0.8326, 0.0108], ["C", 0.9999, 0.3342, 0.0133], ["Si", 0.1664, 0.6674, 0.0507], ["Si", 0.3326, 0.9999, 0.0509], ["Si", 0.166, 0.1644, 0.0524], ["Si", 0.335, 0.5018, 0.0523], ["Si", 0.4989, 0.8338, 0.0502], ["Si", 0.4995, 0.3337, 0.0523], ["Si", 0.6673, 0.6675, 0.0505], ["Si", 0.833, 0.9986, 0.0507], ["Si", 0.6671, 0.1654, 0.0522], ["Si", 0.8351, 0.5023, 0.0519], ["Si", 0.9991, 0.8329, 0.05], ["Si", 0.9991, 0.3335, 0.0524], ["C", 0.1667, 0.5, 0.0643], ["C", 0.3333, 0.8333, 0.0643], ["C", 0.1667, 1.0, 0.0643], ["C", 0.3333, 0.3333, 0.0643], ["C", 0.5, 0.6667, 0.0643], ["C", 0.5, 0.1667, 0.0643], ["C", 0.6667, 0.5, 0.0643], ["C", 0.8333, 0.8333, 0.0643], ["C", 0.6667, 1.0, 0.0643], ["C", 0.8333, 0.3333, 0.0643], ["C", 0.0, 0.6667, 0.0643], ["C", 0.0, 0.1667, 0.0643], ["Si", 0.1667, 0.5, 0.103], ["Si", 0.3333, 0.8333, 0.103], ["Si", 0.1667, 1.0, 0.103], ["Si", 0.3333, 0.3333, 0.103], ["Si", 0.5, 0.6667, 0.103], ["Si", 0.5, 0.1667, 0.103], ["Si", 0.6667, 0.5, 0.103], ["Si", 0.8333, 0.8333, 0.103], ["Si", 0.6667, 1.0, 0.103], ["Si", 0.8333, 0.3333, 0.103], ["Si", 0.0, 0.6667, 0.103], ["Si", 0.0, 0.1667, 0.103], ["C", 0.1667, 0.6667, 0.1159], ["C", 0.3333, 0.0, 0.1159], ["C", 0.1667, 0.1667, 0.1159], ["C", 0.3333, 0.5, 0.1159], ["C", 0.5, 0.8333, 0.1159], ["C", 0.5, 0.3333, 0.1159], ["C", 0.6667, 0.6667, 0.1159], ["C", 0.8333, 0.0, 0.1159], ["C", 0.6667, 0.1667, 0.1159], ["C", 0.8333, 0.5, 0.1159], ["C", 0.0, 0.8333, 0.1159], ["C", 0.0, 0.3333, 0.1159], ["Si", 0.1667, 0.6667, 0.1546], ["Si", 0.3333, 0.0, 0.1546], ["Si", 0.1667, 0.1667, 0.1546], ["Si", 0.3333, 0.5, 0.1546], ["Si", 0.5, 0.8333, 0.1546], ["Si", 0.5, 0.3333, 0.1546], ["Si", 0.6667, 0.6667, 0.1546], ["Si", 0.8333, 0.0, 0.1546], ["Si", 0.6667, 0.1667, 0.1546], ["Si", 0.8333, 0.5, 0.1546], ["Si", 0.0, 0.8333, 0.1546], ["Si", 0.0, 0.3333, 0.1546], ["C", 1.0, 0.5, 0.1673], ["C", 0.1667, 0.8333, 0.1673], ["C", 0.0, 0.0, 0.1673], ["C", 0.1667, 0.3333, 0.1673], ["C", 0.3333, 0.6667, 0.1673], ["C", 0.3333, 0.1667, 0.1673], ["C", 0.5, 0.5, 0.1673], ["C", 0.6667, 0.8333, 0.1673], ["C", 0.5, 1.0, 0.1673], ["C", 0.6667, 0.3333, 0.1673], ["C", 0.8333, 0.6667, 0.1673], ["C", 0.8333, 0.1667, 0.1673], ["Si", 1.0, 0.5, 0.2061], ["Si", 0.1667, 0.8333, 0.2061], ["Si", 0.0, 0.0, 0.2061], ["Si", 0.1667, 0.3333, 0.2061], ["Si", 0.3333, 0.6667, 0.2061], ["Si", 0.3333, 0.1667, 0.2061], ["Si", 0.5, 0.5, 0.2061], ["Si", 0.6667, 0.8333, 0.2061], ["Si", 0.5, 1.0, 0.2061], ["Si", 0.6667, 0.3333, 0.2061], ["Si", 0.8333, 0.6667, 0.2061], ["Si", 0.8333, 0.1667, 0.2061], ["C", 0.1667, 0.6667, 0.219], ["C", 0.3333, 0.0, 0.219], ["C", 0.1667, 0.1667, 0.219], ["C", 0.3333, 0.5, 0.219], ["C", 0.5, 0.8333, 0.219], ["C", 0.5, 0.3333, 0.219], ["C", 0.6667, 0.6667, 0.219], ["C", 0.8333, 0.0, 0.219], ["C", 0.6667, 0.1667, 0.219], ["C", 0.8333, 0.5, 0.219], ["C", 0.0, 0.8333, 0.219], ["C", 0.0, 0.3333, 0.219], ["H", 0.1667, 0.6667, 0.2409], ["H", 0.3333, 0.0, 0.2409], ["H", 0.1667, 0.1667, 0.2409], ["H", 0.3333, 0.5, 0.2409], ["H", 0.5, 0.8333, 0.2409], ["H", 0.5, 0.3333, 0.2409], ["H", 0.6667, 0.6667, 0.2409], ["H", 0.8333, 0.0, 0.2409], ["H", 0.6667, 0.1667, 0.2409], ["H", 0.8333, 0.5, 0.2409], ["H", 0.0, 0.8333, 0.2409], ["H", 0.0, 0.3333, 0.2409], ["Ba", 0.7667, 0.6105, 0.6834], ["O", 0.1888, 0.8438, 0.965], ["Ba", 0.373, 0.3757, 0.8544], ["O", 0.7005, 0.2223, 0.8427], ["O", 0.1596, 0.821, 0.5953], ["O", 0.7245, 0.0605, 0.7203], ["Ba", 0.8196, 0.8981, 0.7501], ["O", 0.2484, 0.7428, 0.8958], ["O", 0.3765, 0.3712, 0.7314], ["O", 0.5843, 0.0112, 0.6643], ["O", 0.6612, 0.1072, 0.9046], ["O", 0.0514, 0.8122, 0.7143], ["O", 0.9463, 0.8957, 0.8323], ["O", 0.8188, 0.6426, 0.964], ["O", 0.3178, 0.4533, 0.9028], ["Ba", 0.5268, 0.1459, 0.7044], ["In", 0.2291, 0.1713, 0.7441], ["O", 0.3444, 0.8393, 0.7149], ["O", 0.5963, 0.6216, 0.8293], ["O", 0.651, 0.3239, 0.5939], ["In", 0.9052, 0.4211, 0.7356], ["O", 0.484, 0.4921, 0.9662], ["O", 0.0328, 0.0291, 0.5932], ["O", 0.0237, 0.0252, 0.9657], ["O", 0.8294, 0.51, 0.6427], ["In", 0.6066, 0.8802, 0.6923], ["O", 0.1987, 0.6938, 0.65], ["Ba", 0.7195, 0.2907, 0.946], ["O", 0.2473, 0.0937, 0.8378], ["O", 0.7249, 0.4226, 0.7227], ["Ba", 0.956, 0.2229, 0.8032], ["O", 0.9937, 0.4833, 0.5954], ["In", 0.2039, 0.8456, 0.7451], ["O", 0.5346, 0.4016, 0.6539], ["O", 0.6638, 0.8304, 0.9648], ["O", 0.4751, 0.2882, 0.8936], ["Ba", 0.4541, 0.7735, 0.6272], ["In", 0.6414, 0.2617, 0.8807], ["In", 0.6483, 0.4846, 0.6173], ["O", 0.534, 0.6756, 0.7664], ["O", 0.8365, 0.6829, 0.7826], ["In", 0.1218, 0.9841, 0.8036], ["O", 0.6614, 0.8306, 0.5944], ["O", 0.2783, 0.054, 0.682], ["O", 0.5001, 0.0001, 0.5968], ["O", 0.9517, 0.6003, 0.8308], ["O", 0.736, 0.9836, 0.7947], ["O", 0.3477, 0.0732, 0.7555], ["Ba", 0.3178, 0.5888, 0.7321], ["O", 0.5001, 0.6596, 0.6912], ["O", 0.8677, 0.1696, 0.5946], ["Ba", 0.987, 0.4232, 0.8656], ["O", 0.3112, 0.6344, 0.9665], ["In", 0.5615, 0.7677, 0.8037], ["Ba", 0.7476, 0.2325, 0.6297], ["O", 0.1651, 0.8285, 0.7897], ["Ba", 0.8478, 0.9931, 0.9309], ["Ba", 0.316, 0.0381, 0.6256], ["O", 0.2515, 0.5528, 0.8472], ["Ba", 0.2153, 0.3773, 0.9483], ["In", 0.0527, 0.9818, 0.6845], ["Ba", 0.4619, 0.8445, 0.9361], ["Ba", 0.02, 0.6721, 0.9299], ["Ba", 0.1495, 0.3177, 0.6096], ["O", 0.0492, 0.093, 0.7206], ["Ba", 0.3323, 0.3732, 0.6787], ["O", 0.9895, 0.4821, 0.9656], ["O", 0.3234, 0.2074, 0.5931], ["Ba", 0.699, 0.9812, 0.8609], ["O", 0.0276, 0.3676, 0.7123], ["O", 0.9941, 0.1872, 0.8551], ["In", 0.0207, 0.6541, 0.6224], ["O", 0.0929, 0.61, 0.7526], ["O", 0.2966, 0.6137, 0.5929], ["O", 0.0244, 0.8246, 0.655], ["In", 0.1959, 0.8135, 0.6818], ["O", 0.5123, 0.0468, 0.9668], ["In", 0.9789, 0.6005, 0.7879], ["Ba", 0.5953, 0.4671, 0.7627], ["In", 0.0652, 0.0452, 0.8634], ["Ba", 0.2349, 0.8047, 0.8444], ["In", 0.9207, 0.1574, 0.6972], ["Ba", 0.5727, 0.1046, 0.7966], ["O", 0.833, 0.6679, 0.5959], ["O", 0.8197, 0.9054, 0.6874], ["O", 0.3354, 0.1999, 0.9673], ["In", 0.3643, 0.6431, 0.8829], ["O", 0.0934, 0.1193, 0.7787], ["O", 0.8462, 0.3711, 0.778], ["Ba", 0.2887, 0.0572, 0.9275], ["O", 0.58, 0.763, 0.8951], ["O", 0.0482, 0.1716, 0.6623], ["O", 0.8487, 0.1735, 0.9663], ["O", 0.8121, 0.4487, 0.9003], ["Ba", 0.6091, 0.5601, 0.9219], ["O", 0.0512, 0.9786, 0.9017], ["Ba", 0.8563, 0.9102, 0.6271], ["O", 0.4787, 0.8722, 0.8262], ["O", 0.4958, 0.5073, 0.5946], ["In", 0.8077, 0.6786, 0.8254]]}, "definitions": "The barrier for holes is the channel's valence edge less the insulator's, and that for electrons is the insulator's conduction edge less the channel's. By our own rule, the glass's valence edge passes over one filled level for every 20 anions, which in oxides usually puts it 0.2 to 0.7 eV under the highest, and with nitrogen can put it further. Its conduction edge passes over up to as many empty levels that are spread over fewer than ten atoms.", "run_times": ["r²SCAN and HSE06 on the channel's crystal (8 atoms): 8 s on 16 vCPUs (Intel Xeon).", "melt, quench and vibrations of the glass with PET-MAD, 6 runs (99 atoms): 694 to 1,998 s each on 4 vCPUs (AMD EPYC, Intel Xeon).", "r²SCAN relaxation of the glass in the DFT code, 6 runs (99 atoms): 405 to 1,136 s each on 16 vCPUs (Intel Xeon).", "levels of the glass in the DFT code, once with HSE06 and twice with dielectric-dependent PBE0, 6 runs (99 atoms): 442 to 890 s each on 16 vCPUs (Intel Xeon).", "melt and quench of the insulator on the channel with PET-MAD, 10 runs (268 atoms): 1,232 to 2,537 s each on 16 vCPUs (AMD EPYC).", "r²SCAN relaxation of the stack in the DFT code, 10 runs (364 atoms): 293 to 583 s each on 16 vCPUs (Intel Xeon)."]}